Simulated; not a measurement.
{"formula": "CdSnAs2", "space_group": "I-42d", "property": "sound speeds, the Debye temperature, and rough estimates of the thermal conductivity", "method": {"name": "Christoffel's equation for sound, starting from the crystal as relaxed in optB88-vdW", "program": "VASP 6.6.1", "run_in": "optB88-vdW", "by_quantity": ["Debye temperature, longitudinal speed of sound, transverse speed of sound: optB88-vdW, from the elastic constants"], "in_general": "The elastic constants, from strained cells in the ground state's own method, give the speeds and the Debye temperature. Cahill's model gives the conductivity of a glass, and Slack's formula a rough one for the crystal, with no scattering calculated and the anharmonicity guessed from Poisson's ratio. In our test on 51 measured crystals, with r²SCAN's elastic constants, Slack's was typically off by a factor of 2.6, either way. The ground state's own program gives the stresses. Our own scripts fit the elastic constants to them, and apply the published formulas."}, "values": {"longitudinal_sound_speed_of_a_polycrystal_in_km/s": 3.8, "shear_sound_speed_of_a_polycrystal_in_km/s": 2.01, "Debye_mean_of_the_sound_speeds_in_km/s": 2.23, "highest_sound_speed_in_any_direction_in_km/s": 4.05, "lowest_sound_speed_in_any_direction_in_km/s": 1.59, "acoustic_impedance_of_a_polycrystal_in_MRayl": 20.6, "Debye_temperature_from_the_elastic_constants_in_K": 216, "least_lattice_thermal_conductivity_at_300_K_by_Cahill's_model_in_W/(m_K)": 0.44, "lattice_thermal_conductivity_at_300_K_by_Slack's_formula_in_W/(m_K)": 2.3}, "structure": {"cell": {"a": 6.194, "c": 12.151}, "sites": [["Cd", "4a", 0, 0, 0], ["Sn", "4b", 0, 0, 0.5], ["As", "8d", 0.2521, 0.25, 0.125]], "relaxed_in": "optB88-vdW", "starting_structure": "a calculated one from the Materials Project"}, "notes_on_the_results": {"notes": ["Sound, from the elastic constants by VASP's optB88-vdW: in a polycrystal 3.80 km/s lengthwise and 2.01 in shear, from a bulk modulus of 48.9 GPa, a shear modulus of 22.0 GPa and a density of 5.43 g/cm³. Its acoustic impedance is 20.6 MRayl.", "The three waves' speeds in km/s are 3.54, 2.36 and 2.33 along a; 3.49, 2.36 and 2.36 along c. Over all directions they range from 1.59 to 4.05.", "Debye temperature: 216 K, from a mean speed of 2.23 km/s, which is over the single crystal's directions and weights the slowest waves most.", "Cahill's model gives 0.44 W/(m K) at 300 K for the conductivity that its lattice would have as a glass, which is roughly the least that it could have.", "Slack's formula gives 2.3 W/(m K) at 300 K, for 8 atoms in the primitive cell and a Grüneisen parameter of 1.80, which is only guessed from Poisson's ratio, 0.30. No scattering of phonons was calculated."]}, "run_times": {"this_calculation": ["The learned potential PET-OMat, finite-difference Hessian to precondition DFT's relaxation, 4 runs (8 atoms): 9 s each on 4 vCPUs (AMD EPYC), summing to 36 s.", "VASP, optB88-vdW relaxation in a fixed cell for the elastic constants, 4 runs (8 atoms, 11×11×11 k-mesh): from 12 min (2 steps) to 37 min (3 steps) on 16 vCPUs, summing to 96 min.", "Together these used 26 vCPU-hours."]}}